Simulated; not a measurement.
{"film": "amorphous In–Ga–Zn oxide (In:Ga:Zn = 4:1:1)", "defect": "an oxygen vacancy", "method": "Plane-wave PAW DFT in VASP 6.6.1, with the potentials In_d, Ga_d_GW, Zn, O and H, at 450 eV, in a periodic amorphous cell of about 72 metal atoms, made self-consistent at the one k-point (¼, ¼, ¼). Each run begins with a rough one in PBEsol, which in a charged cell gives a BRMIX warning, as it starts from neutral atoms. Every run is a single point at a structure that r²SCAN relaxed in our DFT code, in a cell that a learned potential had quenched. A defect's structure is a minimum from a search about one site. It needn't be the lowest there, nor its charge the stable one. The cell has one defect for about 100 O, and a uniform background cancels any charge. Its O are matched to the perfect film's by the least movement, which also names any vacant site, and a distance from the defect is from the nearest of that site and its H. The O K edge is the absorption of X-rays by one O's 1s electron, in the dipole approximation, as the mean of three polarisations. The cell is made self-consistent, without spin, with a whole 1s electron or half of one taken from that O and from the cell, in the meta-GGA r²SCAN or LAK. With that density held, the empty levels are found at four special k-points. A line's energy is its level, plus the cost in total energy of the whole hole in the same functional, plus one constant for each method, which puts crystalline ZnO's highest peak at 537.6 eV, the median of seven published spectra, which span 1.1 eV. Lines are Gaussians, 1 eV wide at half height, and there are no vibrations or excitations of a second electron. Everything is for 528 to 548 eV. The edge is where the cross-section first reaches 0.25 Mb, the mean energy is weighted by it, and a peak is a maximum that stands out by 3% of the highest. An initial-state shift is the depth of r²SCAN's 1s level with no hole, less the mean in the perfect cell. For that, the levels of the half of the atoms that lie furthest from the defect are aligned with the perfect cell's. The O is the hydroxyl's, or at a vacancy the one within 4 Å whose level the vacancy changes most, up or down. It's compared with the O at the same site of the perfect film. A film's spectrum would be the mean over all its O. The initial-state shifts aren't corrected for the charged defect's periodic images or background. In, Ga and Zn count as bonded to O within 2.65, 2.35 and 2.5 Å, and to H within 2.45, 2.2 and 2.25, and H to O within 1.3.", "film's_making": "The film is modelled by 7 cubic, periodic and stoichiometric cells of 174 atoms, with no surface and no hydrogen of their own. A learned potential cooled each from a melt, at 10 K/ps from 1,900 to 700 K, at no pressure. 1 more of this film's cells was dropped for beginning to crystallise. r²SCAN relaxed the cells to zero pressure, though a cube keeps a shear stress of about 1 GPa, and aged them: it put a vacancy (neutral, and +2) or a proton at each O, or a hydride beside each metal atom, relaxed, undid that and relaxed again, and kept any form that was over 0.04 eV lower with no O–O or metal–metal bond. A wider search can still find lower ones. A sputtered or ALD film isn't made so, and its structure may differ.", "known_errors": "At three sites in r²SCAN with a whole hole, a 3×3×3 mesh in place of the four k-points changed the cross-section by 1% on average, and moved the edge and peaks by at most 0.1 eV, though a faint peak can come or go. No larger cell was tried, and no second code has repeated a spectrum.", "lab_check": "Six measured peaks of crystalline β-Ga₂O₃, In₂O₃ and Mg(OH)₂ were compared with our nearest ones. On the scale that we had fixed beforehand, from the highest peaks of ZnO and MgO, r²SCAN's with a whole hole were 1.0 eV off on average, or 30% of the peaks' spacing, which misses our bar of 15%. That matched different peaks of MgO, so after seeing the spectra we set the scale here on ZnO alone. On it the miss is 0.5 eV (15%) with a whole hole in either functional, which is no fresh test. Half a hole does as well on the oxides, but gives no separate first peak in the hydroxide. The heights weren't checked, and we found no measured spectrum of a film like these or of a defect.", "series": "O K edges: oxygen vacancies in amorphous In–Ga–Zn oxide (In:Ga:Zn = 4:1:1)", "cell": {"name": "cell 7, site 169", "atoms_with_no_defect": "In48 Ga12 Zn12 O102", "side_Å": 13.24, "film's_density_g/cm³": 6.37}, "charge": "+2", "metals_about_the_vacant_site_in_the_perfect_film": "In4", "atoms_within_4_Å_of_the_defect_or_described_below,_by_their_numbers_in_this_cell,_xyz_in_Å": "the vacant site: 0.00 0.00 0.00; In 1: 0.37 1.94 0.98; O 167: 1.85 0.54 1.35; In 10: -1.81 -0.70 1.56; In 25: -0.62 1.31 -2.05; O 172: 1.06 -1.90 -1.29; O 129: -1.41 2.18 -0.20; In 33: 2.46 -0.94 -0.07; O 100: -1.83 -0.39 -1.91; O 132: -0.79 0.92 2.42; In 32: -1.10 -2.44 -1.50; O 149: 0.95 2.83 -0.87; O 85: -1.89 -2.47 0.51; O 84: 1.11 0.70 -2.92; O 120: 0.13 -1.78 2.68; In 45: 1.13 0.21 3.41; O 83: -3.53 0.39 0.81; Ga 50: 1.25 -3.10 2.03; O 92: 2.81 -2.49 1.27; In 14: 1.44 -1.26 -3.49; O 151: 3.91 0.27 -0.75", "about_this_form": ["The perfect film here is a lower form of the cell, to which the search for this defect led."], "O": "atom 167", "is": "the most changed O within 4 Å", "neighbours_(and_how_many_O_each_metal_has)": "In at 2.07 Å (5 O), In at 2.14 Å (4 O), In at 2.20 Å (6 O)", "from_the_defect_Å": 2.36, "in_the_perfect_film": "In at 2.14 Å (6 O), In at 2.18 Å (6 O), In at 2.24 Å (5 O), In at 2.40 Å (5 O)", "moved_from_there_Å": 0.47, "initial-state_shift_in_r²SCAN_eV": 0.67, "of_which_the_change_from_the_perfect_film_eV": 0.61, "absorption_in_the_perfect_film": {"cross-section_in_Mb_at_every_0.5_eV_from_528_eV": {"r²SCAN, whole hole": "0.00 0.00 0.00 0.00 0.01 0.04 0.10 0.26 0.50 0.82 1.16 1.28 1.03 0.68 0.49 0.48 0.59 0.67 0.65 0.66 0.81 0.91 0.89 0.70 0.49 0.35 0.28 0.25 0.24 0.23 0.20 0.19 0.23 0.28 0.31 0.34 0.37 0.38 0.39 0.39 0.39", "r²SCAN, half a hole": "0.00 0.00 0.00 0.01 0.03 0.08 0.17 0.29 0.48 0.78 1.17 1.37 1.17 0.81 0.62 0.64 0.75 0.76 0.73 0.83 0.98 1.14 1.17 0.94 0.65 0.47 0.38 0.35 0.32 0.27 0.24 0.25 0.29 0.32 0.34 0.37 0.40 0.42 0.43 0.44 0.42", "LAK, whole hole": "0.00 0.00 0.00 0.00 0.01 0.04 0.11 0.26 0.49 0.79 1.13 1.26 1.03 0.68 0.50 0.50 0.58 0.64 0.61 0.64 0.79 0.87 0.83 0.66 0.46 0.34 0.27 0.24 0.24 0.23 0.20 0.20 0.24 0.28 0.31 0.34 0.37 0.39 0.39 0.39 0.39"}, "peaks_in_eV_(and_Mb)": {"r²SCAN, whole hole": "533.4 (1.29), 536.5 (0.68), 538.7 (0.92)", "r²SCAN, half a hole": "533.5 (1.37), 536.2 (0.77), 538.8 (1.19)", "LAK, whole hole": "533.4 (1.26), 538.6 (0.87)"}, "edge_eV": {"r²SCAN, whole hole": 531.48, "r²SCAN, half a hole": 531.34, "LAK, whole hole": 531.47}, "mean_energy_eV": {"r²SCAN, whole hole": 537.97, "r²SCAN, half a hole": 538.06, "LAK, whole hole": 537.98}}, "absorption_with_the_defect": {"cross-section_in_Mb_at_every_0.5_eV_from_528_eV": {"r²SCAN, whole hole": "0.00 0.00 0.00 0.00 0.03 0.11 0.17 0.36 0.71 0.85 0.90 1.02 1.02 0.81 0.60 0.53 0.56 0.62 0.60 0.53 0.56 0.71 0.74 0.60 0.45 0.36 0.31 0.28 0.26 0.27 0.28 0.28 0.30 0.34 0.37 0.37 0.39 0.45 0.47 0.45 0.43", "r²SCAN, half a hole": "0.00 0.00 0.00 0.02 0.07 0.14 0.26 0.47 0.66 0.76 0.93 1.16 1.21 0.96 0.75 0.68 0.75 0.78 0.69 0.63 0.74 0.92 0.93 0.76 0.56 0.46 0.39 0.34 0.34 0.34 0.33 0.34 0.37 0.39 0.38 0.40 0.45 0.50 0.49 0.47 0.48", "LAK, whole hole": "0.00 0.00 0.00 0.01 0.05 0.13 0.18 0.38 0.71 0.83 0.88 0.99 1.02 0.83 0.61 0.53 0.55 0.58 0.56 0.51 0.55 0.69 0.71 0.57 0.43 0.34 0.30 0.27 0.25 0.27 0.28 0.27 0.29 0.34 0.37 0.37 0.40 0.46 0.48 0.45 0.42"}, "peaks_in_eV_(and_Mb)": {"r²SCAN, whole hole": "533.7 (1.05), 536.6 (0.63), 538.8 (0.76), 547.0 (0.47)", "r²SCAN, half a hole": "533.8 (1.23), 536.4 (0.79), 538.7 (0.95)", "LAK, whole hole": "533.8 (1.04), 536.6 (0.58), 538.8 (0.73), 546.9 (0.48)"}, "edge_eV": {"r²SCAN, whole hole": 531.28, "r²SCAN, half a hole": 530.97, "LAK, whole hole": 531.26}, "mean_energy_eV": {"r²SCAN, whole hole": 538.13, "r²SCAN, half a hole": 538.13, "LAK, whole hole": 538.12}}, "change_from_the_perfect_film_eV": {"edge": {"r²SCAN, whole hole": -0.2, "r²SCAN, half a hole": -0.37, "LAK, whole hole": -0.21}, "mean energy": {"r²SCAN, whole hole": 0.16, "r²SCAN, half a hole": 0.07, "LAK, whole hole": 0.14}}, "run_times": ["r²SCAN ground state, with core levels and field gradients, in VASP, 2 runs (173 to 174 atoms): 531 to 835 s each on 16 vCPUs (AMD EPYC, Intel Xeon).", "r²SCAN single point with a core hole, and its absorption at that density, in VASP, 2 runs (173 to 174 atoms): 2,956 to 3,655 s each on 16 vCPUs (AMD EPYC, Intel Xeon).", "r²SCAN single point with half a core hole, and its absorption at that density, in VASP, 2 runs (173 to 174 atoms): 2,824 to 3,805 s each on 16 vCPUs (Intel Xeon).", "LAK single point with a core hole, and its absorption at that density, in VASP, 2 runs (173 to 174 atoms): 3,519 to 4,763 s each on 16 vCPUs (AMD EPYC, Intel Xeon).", "LAK ground state, with core levels and field gradients, in VASP, 2 runs (173 to 174 atoms): 521 to 665 s each on 16 vCPUs (AMD EPYC)."]}